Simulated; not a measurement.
{"formula": "Sr2RhTaO6", "space_group": "I4/m", "property": "point defect", "of": {"defect": "Ti on Ta's site"}, "method": {"name": "HSE06 supercell at one k-point, with the atoms held where r²SCAN left them after a search in PBEsol, and corrected for its size", "program": "VASP 6.6.1, with our DFT code for the band gap and the permittivities, and pydefect 0.10.1 for the correction", "known_error": "Only two deep acceptors' levels were checked, which were 0.06 and 0.13 eV deeper than measured; it binds localised holes less deeply than our study in r²SCAN, by up to 2 eV in the widest gaps."}, "notes": ["Charges from +1 to −1 were calculated, in a supercell of 60 atoms whose images lie 9.7 Å apart. There, at one mean-value k-point, away from Γ, VASP relaxed eight defect structures with PBEsol, and then, with r²SCAN, the best at each charge that the defect held. A relaxation stops, often at its first step in the second functional, once it is predicted to gain under 4 meV more in the first or 8 meV in the second, and that gain is counted. One that runs out of steps may have up to 50 meV left. The size correction (after Kumagai and Oba) uses a static permittivity of 18 to 21 by axis.", "Where Ti has a partly filled d or f shell, its levels are less sure, since its structures and spins come from semilocal functionals, and a hybrid too can misplace such a shell.", "Only the nearest neighbours are listed, so longer bonds may be left out.", "In such a compound of Rh and Ta, HSE06's gap may be too wide as well as too narrow, and the levels' depths err with it.", "The remaining notes are on the crystal's structure and ground state.", "In our tests on compounds of Rh, Ir, Pd, Pt or Au with oxygen or a halogen, the gap in r²SCAN was typically 30 to 50% narrower than HSE06's, which may itself be too wide."], "caution": "Some of these results are doubtful; see the notes after them.", "values": {"host_band_gap_eV": 3.02, "stable_charges": [0, -1], "further_charges_may_be_stable": true, "transition_levels": [{"charges": "0/-1", "above_valence_band_eV": null, "below_conduction_band_eV": null}]}, "structure": {"cell": {"a": 5.593, "c": 8.001}, "sites": [["Sr", "4d", 0, 0.5, 0.25], ["Rh", "2a", 0, 0, 0], ["Ta", "2b", 0, 0, 0.5], ["O", "4e", 0, 0, 0.2534], ["O", "8h", 0.2157, 0.2913, 0]], "relaxed_in": "r²SCAN", "starting_structure": "a calculated one, made by putting other elements into a structure from the Materials Project or the Crystallography Open Database and relaxing it with the learned potential PET-OMat"}, "ground_state": {"method": "r²SCAN", "program": "our DFT code", "energy_above_hull_meV_per_atom": 0, "magnetic_order": "none"}, "notes_on_the_results": {"notes": ["VASP then ran HSE06 on two of the defect's structures and on the perfect cell, with the atoms held. Those are the states that were stable in r²SCAN or might become so, with any other spin that lay lowest in PBEsol but that neither of the two could hold, and the hybrid hasn't tested any other charge. The valence-band top is the perfect cell's highest level, moved by r²SCAN's step from its k-point to the true top, and the gap of 3.0 eV is HSE06's by our DFT code. These values leave out spin–orbit coupling, which narrows the ground state's gap by 0.04 eV.", "A carrier is widely spread in the hybrid. In so small a cell its exchange with itself and the size correction then make its level too deep, so that isn't settled. In our tests such acceptors came out 0.15 to 0.35 eV deeper than measured.", "As the Fermi level rises through the gap, the defect's charge goes from 0 to −1. (0/−1) isn't settled, and came out 0.44 eV above the valence-band top and 2.58 eV below the conduction-band bottom. No positive state was found to be stable in the gap (but no starting structure put a second hole into the first one's distortion).", "Counting from the valence-band top, the study from r²SCAN's energies, in the same gap, has (0/−1) at 0.44 eV. That study's energy at a charge of 0 isn't plain r²SCAN's, whose self-interaction tends to spread a carrier. The trapped hole's energy is taken from its orbital, as calculated in the same structure without that carrier.", "At a charge of −1, it has 6 O at 1.96 Å, where Ta had 6 O at 1.97 Å. At a charge of 0, with one unpaired electron and 55% of the atoms' spin on one Rh, it has 6 O at 1.90 to 2.08 Å, where Ta had 6 O at 1.97 Å.", "At a charge of 0 a carrier has a wide orbital, which in so small a cell gains up to 0.17 eV too much by exchange with itself, so it may be bound that much less. With self-interaction taken out, the study in r²SCAN traps a hole 0.44 eV from the valence-band top, at a charge of 0. Methods can differ by half an eV or more on such a carrier, even on one structure.", "Another form of this crystal is 1 meV per atom lower, so this one may be unstable to a distortion that this supercell can't hold."]}, "run_times": {"this_property": ["Our DFT code, HSE06 single point with band energies (10 atoms, 4×4×4 k-mesh, bands at 3 k-points): 24 s on 16 vCPUs (AMD EPYC).", "Our DFT code, r²SCAN single point with band energies (10 atoms, 6×6×6 k-mesh, bands at 4 k-points): 12 s on 4 vCPUs (AMD EPYC).", "Our DFT code, r²SCAN DFPT Γ-point phonons, permittivity and Born charges with their ground state (10 atoms, 5×5×5 k-mesh, further k-points of its own for the field's response): 26 s on 16 vCPUs (AMD EPYC).", "pydefect, finite-size charge corrections, 12 runs: 2 to 3 s each on 4 vCPUs (AMD EPYC), summing to 26 s.", "Its runs, timed or not, include those on the perfect crystal, and the semilocal search for the defect's structures."]}}